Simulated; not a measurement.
{"formula": "Cs2NaPuCl6", "space_group": "I4/m", "property": "relaxed structure and formation energy", "method": {"name": "r²SCAN+U (U = 1 eV on Pu)", "program": "dft", "known_error": "On 18 oxides and halides of Np and Pu in our tests, each left out of the fit of its elements' energies, it missed measured formation enthalpies by 0.04 eV per atom on average, but, partly against estimated enthalpies, it put some halides 0.05 to 0.27 too low."}, "notes": ["A learned potential took the relaxation's first steps, and DFT finished it. No distortion of lower symmetry was looked for, except any that an order of spins or orbitals brings, so the crystal may be unstable against one.", "The values with spin–orbit coupling rest on a further run, with no atom moved and the spins started along c. All the others leave it out.", "The hull is built from a list of measured and predicted phases of these elements, in the same method. Most of those were relaxed by a learned potential and then loosely by DFT, which in a few left the potential's cell as it was.", "The energies of the metals with a U, and of O₂, F₂ and Cl₂, each have a shift that is fitted to measured formation enthalpies.", "The density takes Pu's mass number as 244.", "A label such as Cl1 counts that element's sites, in the structure's order.", "The formation energy is relative to bcc Cs, bcc Na, Pu's fitted energy and Cl₂'s fitted energy.", "The moments on plutonium are the spins alone, without the orbital moment, which opposes the spin and is usually as large or larger. The real moments on plutonium, and their order, may be quite different, or they may vanish. With five 5f electrons plutonium's real moment is about 1 μB at most, and with six it is zero, so a larger spin here doesn't mean a larger real moment.", "Plutonium has no stable isotope, so this crystal is radioactive.", "The formation energy isn't corrected for spin–orbit coupling.", "In our tests on NpO₂ and PuO₂, the gap in r²SCAN+U was 0.9 to 1.4 eV too narrow (against the measured gaps in McCleskey et al., J. Appl. Phys. 113, 013515, 2013).", "With spin–orbit coupling a gap in r²SCAN+U is usually too narrow, so it needn't be nearer the real one than the gap without.", "r²SCAN+U can choose the wrong magnetic order, or give one to a crystal that really has none."], "caution": "Some of these results are doubtful; see the notes after them.", "values": {"formation_energy_eV_per_atom": -2.367, "energy_above_hull_meV_per_atom": 0, "band_gap_eV": 2.06, "gap_is_direct": true, "least_direct_gap_eV": 2.06, "density_g_per_cm3": 3.82, "volume_Å3_per_atom": 32.37, "magnetic_order": "ferromagnetic", "kind_of_order_is_decided_in_this_method": false, "net_moment_μB_per_formula_unit": 5.0, "band_gap_with_spin_orbit_eV": 1.91, "dimensions_of_bonding": 3, "is_polar": false, "nearest_neighbours_Å": {"Pu–Cl": 2.71, "Na–Cl": 2.75, "Cs–Cl": 3.67}, "neighbours": {"Cs": "12 Cl (4 at 3.67, 4 at 3.84 and 4 at 4.07 Å) [CsCl₁₂ cuboctahedron]", "Na": "6 Cl (4 at 2.75 and 2 at 2.76 Å) [NaCl₆ octahedron]", "Pu": "6 Cl (4 at 2.71 and 2 at 2.73 Å) [PuCl₆ octahedron]", "Cl1": "1 Pu at 2.73 Å, 1 Na at 2.76 Å and 4 Cs at 3.84 Å", "Cl2": "1 Pu at 2.71 Å, 1 Na at 2.75 Å and 4 Cs (2 at 3.67 and 2 at 4.07 Å)"}, "lowest_mixture_of_other_formulas": [{"formula": "Cs3PuCl6", "space_group": "C2/c", "share_of_atoms": 0.667, "formation_energy_eV_per_atom": -2.399, "structure_is_by_analogy": true}, {"formula": "NaCl", "space_group": "Fm-3m", "share_of_atoms": 0.2, "formation_energy_eV_per_atom": -2.086, "structure_is_from": "the Materials Project"}, {"formula": "PuCl3", "space_group": "P6_3/m", "share_of_atoms": 0.133, "formation_energy_eV_per_atom": -2.461, "structure_is_from": "the Materials Project"}], "energy_above_that_mixture_meV_per_atom": -22}, "measured": ["Measured on Cs2NaPuCl6 (ideal cryolite (elpasolite), cubic, Fm-3m): formation enthalpy -2292 kJ/mol (single crystal, 298 K, solution calorimetry with thermochemical cycle).", "Measured on Cs2NaPuCl6 (Fm-3m): formation enthalpy -548 kcal/mol (298 K)."], "structure": {"cell": {"a": 7.676, "c": 10.988}, "sites": [["Cs", "4d", 0, 0.5, 0.25], ["Na", "2a", 0, 0, 0], ["Pu", "2b", 0, 0, 0.5], ["Cl", "4e", 0, 0, 0.2513], ["Cl", "8h", 0.2259, 0.2779, 0]], "relaxed_in": "r²SCAN+U (U = 1 eV on Pu)", "before_relaxation": {"source": "a calculated one from the Open Quantum Materials Database", "space_group": "I4/m", "cell": {"a": 7.652, "c": 11.128}, "sites": [["Cs", "4d", 0, 0.5, 0.25], ["Na", "2a", 0, 0, 0], ["Pu", "2b", 0, 0, 0.5], ["Cl", "4e", 0, 0, 0.2551], ["Cl", "8h", 0.2087, 0.2988, 0]]}}, "notes_on_the_results": {"notes": ["Through its 6 Cl, Na shares corners with 6 Pu. Through its 6 Cl, Pu shares corners with 6 Na. That count leaves out Cs.", "Another structure of this formula, one built by analogy with a form of Cs₂NaUCl₆, in space group Fm-3m, is level with the crystal, and has nearly the same volume.", "The magnetic order is undecided, since the lowest states are too close to rank with confidence. The spins lie 7.7 Å or more apart and hardly couple, so they would be paramagnetic at all but the lowest temperatures.", "Occupations of the f shells' natural orbitals, out of 1 for each spin, with U = 1 eV on Pu: Pu, majority 1.00, 0.99 × 4, 0.07 × 2 and minority 0.04 × 3, 0.02 × 3, 0.00. These 5f orbitals are found without spin–orbit coupling, which would mix them, so the real states are combinations of them.", "The electrons with a U may settle in several states, and this is the lowest that a search found in this cell.", "The band gap is direct, at the zone-boundary point k = (0.5, 0.5, 0). Both edges of the gap belong to the majority spin. The valence bands are as high at the zone-boundary point k = (0.5, 0.5, 0.5), to within 0.01 eV. Here k is in the reciprocal axes of the conventional cell."]}, "run_times": {"relaxation_and_ground_state": ["The learned potential PET-OMat, first guess at the structure, which DFT may not use (10 atoms): 12 s on 4 vCPUs (AMD EPYC).", "r²SCAN+U single point, 11 runs (spin-polarised): from 14 s (10 atoms, 16 k-points, light settings) to 97 s (10 atoms, 128 k-points) on 4 vCPUs (Intel Xeon), summing to 8.1 min.", "r²SCAN+U single point, 2 runs (20 atoms, spin-polarised): 20 s (16 k-points, light settings) and 60 s (64 k-points) on 16 vCPUs (Intel Xeon).", "r²SCAN+U search for the lowest filling of the orbitals, 2 runs (10 atoms, 2×2×2 k-mesh, spin-polarised, light settings): 16 to 19 s each on 4 vCPUs (Intel Xeon).", "r²SCAN+U relaxation (10 atoms, 3×3×3 k-mesh, spin-polarised, 8 steps): 2.2 min on 4 vCPUs (Intel Xeon).", "r²SCAN+U single point with band energies, 2 runs (10 atoms, 128 k-points, spin-polarised): 23 s (bands at 72 k-points) and 30 s (bands at 55 k-points) on 16 vCPUs (Intel Xeon).", "r²SCAN+U single point with band energies (10 atoms, 3×3×3 k-mesh, bands at 16 k-points, spin-polarised): 48 s on 4 vCPUs (Intel Xeon).", "r²SCAN+U+SOC single point with band energies, 2 runs (10 atoms, 3×3×3 k-mesh): 50 s (bands at 16 k-points) and 2.9 min (with a search for the band edges over many further k-points) on 16 vCPUs (Intel Xeon).", "Together these used 2.4 vCPU-hours."]}}